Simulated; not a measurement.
{"property": "XPS core-level shifts at a defect", "host": "bulk 2H-WS₂", "formula": "WS2", "space_group": "P6_3/mmc", "defect": "C on a site of S", "symbol": "C_S(0)", "charge": 0, "series": ["Core-level shifts of the host's atoms around a guest on a site of S in bulk 2H-WS₂"], "method": "Every value is calculated by DFT, and not measured, in the plane-wave PAW program VASP 6.6.1. The cell has 120 sites, on the measured lattice (Schutte et al., Journal of Solid State Chemistry, 1987, doi:10.1016/0022-4596(87)90057-0), with one mean-value k-point, a cutoff of 410 eV and the PAW files C, S_GW and W_sv. The start is the lowest state of this charge in an earlier search of many sites, shapes and spins, in r²SCAN and HSE06. Its relaxation is in the meta-GGA r²SCAN, as a closed shell. That state's bonds, charges and core levels are used to choose at most three atoms, within 5.5 Å of the defect. On that structure, r²SCAN, the screened hybrid HSE06 and the GGA PBEsol give each one's binding energy as the difference of two total energies (ΔSCF), without and with a whole core hole. Its electron leaves the cell, the valence electrons relax, and the atoms and the other core electrons are held. The hole has no spin, and there is no spin–orbit coupling. Such an energy holds a constant of the PAW file, so only its shift is given, from a reference in the same supercell. Our own code aligns each cell with the perfect one by its far atoms' core levels, and takes out the potential of a charged defect's images, as Kumagai and Oba's point charges (Phys. Rev. B 89, 195205) in the crystal's calculated static permittivity. Bader charges are from critic2, with the smooth valence density summed in the whole density's basins, so they can differ from all-electron ones. The warm-ups start from neutral atoms' density, which in a charged cell draws a harmless warning from VASP's mixer (BRMIX).", "definitions": "A positive shift is to a higher binding energy. It's that between two peaks of one sample, with one Fermi level, in the limit of few defects. A defect that moves the Fermi level also moves all the peaks together, which isn't counted. A charged defect's own potential is counted, with no screening by free carriers or by a nearby defect of the other sign. The initial-state part is from the Kohn–Sham core level in the ground state, and the screening part is the rest, which is negative where the electrons screen the hole better than at the reference. The final state is the one that an SCF with a closed shell reached, and there are no satellites, widths or intensities. Few atoms lie beside a dilute defect, so a shift doesn't show that its peak could be seen. A small v is a vacancy.", "lab_check": "This method missed its lab check, whose mark was a mean miss of 25%. On 36 shifts of a host's atom with one or two known bonds changed, r²SCAN's mean miss was 0.63 eV, or 56% of the measured shifts' mean size (59% in HSE06 and 52% in PBEsol). Of the 34 that were measured at 0.3 eV or more, it gave 33 the right sign and 1 almost no shift, but it gave the smaller shift of Si–H in silicon the wrong sign. All are lines of O, C, Si, Ge or As, so no metal's line was checked, and none was measured at a lone defect in a bulk crystal. They are of the same bond at a surface, at an interface or in a film, where its strain, screening and charge differ. Our shift was too large in 13 of the 14 where our defect was charged (mostly O–H), and too small in 15 of the 22 where it was neutral. On 6 shifts between two forms of a guest, mostly in heavily doped or implanted samples, r²SCAN's mean miss was 2.55 eV (89%), with every sign right. Most of that miss is from two shifts in SiO₂ between forms of opposite charge, which it made about 2.5 times too large.", "known_error": "In our tests in r²SCAN, a cell about twice as large moved 35 shifts at 16 charged defects by a mean 0.02 eV (1.5% of their mean size) and at most 0.08, and 12 shifts at 6 neutral ones by a mean 0.04 eV (6%) and at most 0.15, at a deep defect in silicon. A cutoff of 600 eV with harder PAW files for the light elements moved 20 shifts by a mean 0.01 eV (0.7%). Like atoms' core levels in the perfect cells differ by up to 0.04 eV, and mostly by under 0.01, so a shift of under 0.1 eV means little. Searching 61 defects again, with three times the random moves, found a lower state at 7 of their 183 stable charges (4%).", "notes": ["In our tests on a few gas molecules, the frozen core of this PAW file for S made S 2p shifts about 6% larger than all-electron ΔSCF's in PySCF."], "lines": [{"line": "C 1s", "atom": "C1", "which": "the defect's own C", "neighbours_in_r²SCAN": "3 W at 2.02 Å and 1 S at 2.62 Å", "Bader_charge_in_r²SCAN_e": -0.98, "against": "the line of C_S(-2) in the same crystal", "no_value": {"r²SCAN": "With the core hole, the far atoms feel about half of the usual charge or less, by a rough test of ours. So unless a filled defect level is only polarised, the valence band may have given the defect much of an electron, leaving a hole spread over the cell, whose energy this cell can't give."}}, {"line": "W 4f", "atom": "W3", "which": "the W whose bonds the defect changes most, or one of several such, which is on or near a site of its own, 2.0 Å from the nearest part of the defect", "neighbours_in_r²SCAN": "1 C at 2.02 Å and 5 S at 2.41 to 2.44 Å", "Bader_charge_in_r²SCAN_e": 1.45, "against": "the line of W in the perfect crystal", "shift_eV": {"r²SCAN": -0.2, "HSE06": -0.18, "PBEsol": -0.2}, "agreement_between_methods": "The three methods agree on the sign. They span 0.02 eV, or 10% of their mean size.", "parts_in_r²SCAN_eV": {"initial_state": -0.22, "screening": 0.02}, "alignment_and_images_included_in_r²SCAN_eV": -0.07, "reference_sites_in_r²SCAN": [{"neighbours": "6 S at 2.40 Å", "Bader_charge_e": 1.38}]}, {"line": "S 2p", "atom": "S19", "which": "of the S at and around the defect, the one with the largest initial-state shift, which is on or near a site of its own, 4.0 Å from the nearest part of the defect", "neighbours_in_r²SCAN": "3 W at 2.39 to 2.41 Å", "Bader_charge_in_r²SCAN_e": -0.7, "against": "the line of S in the perfect crystal", "shift_eV": {"r²SCAN": -0.09, "HSE06": -0.08, "PBEsol": -0.09}, "agreement_between_methods": "The three methods agree that it's within 0.1 eV of zero. They span 0.01 eV.", "parts_in_r²SCAN_eV": {"initial_state": -0.08, "screening": -0.01}, "alignment_and_images_included_in_r²SCAN_eV": -0.07, "reference_sites_in_r²SCAN": [{"neighbours": "3 W at 2.40 Å", "Bader_charge_e": -0.69}]}], "structure_in_r²SCAN": {"shape": "One C lies 0.63 Å from a 3-fold site of S, with 3 W at 2.02 Å and 1 S at 2.62 Å.", "largest_force_eV_per_Å": 0.02, "triplet_above_the_closed_shell_at_this_structure_and_k_point_eV": 0.53, "nearest_and_most_shifted_atoms": {"columns": "atom, x, y and z (Å from the defect's middle), Bader charge (e), and initial-state shift (eV; C 1s, S 2p and W 4f) from its own site in the perfect crystal, or for one of the defect's own atoms from its reference", "rows": ["C1 0.000 0.000 0.000 -0.98 +2.12", "W2 1.542 -0.889 -0.956 +1.46 -0.21", "W3 0.000 1.781 -0.955 +1.45 -0.22", "W4 -1.543 -0.890 -0.956 +1.46 -0.22", "S5 0.001 0.002 -2.618 -0.64 -0.04", "S6 -1.565 2.696 0.631 -0.69 -0.04", "S7 -1.554 -2.704 0.630 -0.69 -0.04", "S8 1.554 -2.705 0.631 -0.69 -0.04", "S9 -3.119 0.005 0.630 -0.69 -0.04", "S10 3.120 0.008 0.631 -0.69 -0.04", "S11 1.567 2.699 0.631 -0.69 -0.04", "W12 -3.164 1.825 -0.925 +1.38 -0.05", "W13 -0.002 -3.653 -0.924 +1.38 -0.05", "W14 3.166 1.829 -0.925 +1.38 -0.05", "S15 1.575 -2.749 -2.493 -0.70 -0.08", "S16 -1.593 2.738 -2.494 -0.70 -0.08", "S17 -1.574 -2.748 -2.495 -0.70 -0.08", "S18 -3.169 0.010 -2.495 -0.70 -0.08", "S19 1.595 2.741 -2.493 -0.70 -0.08"]}, "references": {"C_S(-2)": "One C lies 0.49 Å from a 3-fold site of S, with 3 W at 2.03 Å."}, "primitive_cell_Å": ["3.1530 0.0000 0.0000", "-1.5765 2.7306 0.0000", "0.0000 0.0000 12.3230"], "supercell_matrix": [[0, -4, 0], [1, 0, 1], [-5, -3, 0]], "nearest_image_Å": 12.6}, "run_times": ["r²SCAN relaxation in VASP, with core levels and a triplet's single point, 2 runs (120 atoms): 663 to 856 s each on 16 vCPUs (AMD EPYC).", "r²SCAN relaxation of the perfect cell in VASP, with core levels (120 atoms): 314 s on 16 vCPUs (AMD EPYC).", "r²SCAN single point in VASP, and its Bader charges in critic2, 3 runs (120 atoms): 245 to 330 s each on 16 vCPUs (AMD EPYC).", "r²SCAN single points without a core hole and with each, in VASP, from a semilocal warm-up, 4 runs (120 atoms): 238 to 839 s each on 16 vCPUs (AMD EPYC, Intel Xeon).", "HSE06 single point without a core hole, in VASP, from a semilocal warm-up, 2 runs (120 atoms): 916 to 1,374 s each on 16 vCPUs (AMD EPYC, Intel Xeon).", "HSE06 single point with a core hole, in VASP, from a semilocal warm-up, 4 runs (120 atoms): 984 to 2,599 s each on 16 vCPUs (AMD EPYC, Intel Xeon).", "PBEsol single points without a core hole and with each, in VASP, from a semilocal warm-up, 3 runs (120 atoms): 229 to 458 s each on 16 vCPUs (AMD EPYC, Intel Xeon).", "PBEsol single point without a core hole, in VASP, from a semilocal warm-up (120 atoms): 103 s on 16 vCPUs (AMD EPYC)."]}